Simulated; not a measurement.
{"formula": "C19H15NO5", "space_group": "P-1", "property": "relaxed structure and formation energy", "method": {"name": "r²SCAN+rVV10", "program": "dft", "known_error": "On molecular and organic crystals with hydrogen in our tests, none with a Hubbard U, it put 14 formation energies 0.1 eV per atom below their measured enthalpies, and made volumes 5% too small, on average. Its competing phases and elements may have used any of our builds. Put on one zero, their energies agreed within 0.13 meV per atom in nine of ten, but about one magnetic run in fifty ended in another state."}, "notes": ["The hull is built from a list of measured and predicted phases of these elements, in the same method. Most of those were relaxed by a learned potential and then loosely by DFT, which in a few left the potential's cell as it was.", "The formation energy leaves out zero-point energy, which matters with so much hydrogen.", "The cohesive energy is relative to free atoms, and not to free molecules.", "An organic compound can lie far above the hull and still keep, since its bonds change only over high barriers.", "The groups are judged by their atoms' distances, and leave out bonds to metals.", "A label such as C1 counts that element's sites, in the structure's order.", "The formation energy is relative to graphite, H₂ molecules, O₂ molecules and N₂ molecules.", "Our list of phases has no other structure of this formula, so none was compared.", "In a crystal of molecules, the gap in r²SCAN+rVV10 was typically 35 to 45% narrower than by G₀W₀ in our tests."], "structure": {"cell": {"a": 8.243, "b": 8.977, "c": 10.557, "alpha": 99.52, "beta": 92.35, "gamma": 102.02}, "sites": [["C", "2i", -0.0038, 0.391, 0.1449], ["C", "2i", 0.0544, 0.0785, 0.7069], ["C", "2i", 0.0686, 0.0532, 0.833], ["C", "2i", 0.1672, 0.1968, 0.6674], ["C", "2i", 0.1939, 0.1466, 0.9206], ["C", "2i", 0.2044, 0.7141, 0.5062], ["C", "2i", 0.2132, 0.5611, 0.4718], ["C", "2i", 0.2816, 0.5867, 0.8445], ["C", "2i", 0.2935, 0.2873, 0.7558], ["C", "2i", 0.3086, 0.2643, 0.8822], ["C", "2i", 0.3213, 0.8283, 0.4638], ["C", "2i", 0.3364, 0.909, 0.1305], ["C", "2i", 0.3334, 0.3537, 0.3526], ["C", "2i", 0.3372, 0.5186, 0.3959], ["C", "2i", 0.4158, 0.5574, 0.7558], ["C", "2i", 0.4484, 0.7904, 0.3924], ["C", "2i", 0.458, 0.635, 0.3587], ["C", "2i", 0.4646, 0.322, 0.2717], ["C", "2i", 0.48, 0.164, 0.2159], ["H", "2i", 0.0192, 0.0407, 0.1385], ["H", "2i", 0.0453, 0.9951, 0.3594], ["H", "2i", 0.0529, 0.6958, 0.9401], ["H", "2i", 0.0632, 0.4971, 0.1166], ["H", "2i", 0.0757, 0.3476, 0.2078], ["H", "2i", 0.1082, 0.7458, 0.5654], ["H", "2i", 0.1246, 0.4691, 0.502], ["H", "2i", 0.1607, 0.2185, 0.5694], ["H", "2i", 0.2058, 0.1271, 1.0187], ["H", "2i", 0.2309, 0.8306, 0.159], ["H", "2i", 0.312, 0.9484, 0.4855], ["H", "2i", 0.3229, 0.9126, 0.028], ["H", "2i", 0.4099, 0.3355, 0.9482], ["H", "2i", 0.4518, 0.8747, 0.1516], ["H", "2i", 0.4619, 0.1204, 0.6398], ["O", "2i", 0.1383, 0.5761, 0.7791], ["O", "2i", 0.2232, 0.2527, 0.3835], ["O", "2i", 0.3068, 0.6091, 0.9605], ["O", "2i", 0.336, 0.0599, 0.2035], ["O", "2i", 0.3901, 0.8669, 0.8193], ["N", "2i", 0.416, 0.4068, 0.7148]], "relaxed_in": "r²SCAN+rVV10", "before_relaxation": {"source": "a measured one from the Crystallography Open Database", "space_group": "P-1", "cell": {"a": 8.335, "b": 9.264, "c": 10.969, "alpha": 102.13, "beta": 90.35, "gamma": 104.3}, "sites": [["C", "2i", 0.0029, 0.4226, 0.1541], ["C", "2i", 0.0548, 0.073, 0.7055], ["C", "2i", 0.0707, 0.0482, 0.8242], ["C", "2i", 0.1677, 0.1912, 0.6687], ["C", "2i", 0.1977, 0.1405, 0.9076], ["C", "2i", 0.2064, 0.7062, 0.5105], ["C", "2i", 0.217, 0.5579, 0.4763], ["C", "2i", 0.2779, 0.576, 0.8409], ["C", "2i", 0.2954, 0.2819, 0.7535], ["C", "2i", 0.3122, 0.2586, 0.8724], ["C", "2i", 0.319, 0.8196, 0.467], ["C", "2i", 0.3371, 0.9193, 0.1271], ["C", "2i", 0.3397, 0.3574, 0.3559], ["C", "2i", 0.3401, 0.5187, 0.3985], ["C", "2i", 0.4156, 0.5505, 0.7557], ["C", "2i", 0.444, 0.7863, 0.3936], ["C", "2i", 0.4564, 0.6348, 0.3597], ["C", "2i", 0.468, 0.3297, 0.2718], ["C", "2i", 0.4829, 0.1732, 0.2157], ["H", "2i", 0.0066, 0.0331, 0.1513], ["H", "2i", 0.0334, 0.9909, 0.3511], ["H", "2i", 0.0345, 0.666, 0.9154], ["H", "2i", 0.052, 0.5131, 0.1213], ["H", "2i", 0.0859, 0.4038, 0.2083], ["H", "2i", 0.123, 0.7314, 0.5634], ["H", "2i", 0.14, 0.4805, 0.5056], ["H", "2i", 0.1576, 0.2095, 0.5873], ["H", "2i", 0.2069, 0.1231, 0.9894], ["H", "2i", 0.2369, 0.8472, 0.1445], ["H", "2i", 0.3093, 0.9218, 0.4884], ["H", "2i", 0.3393, 0.9137, 0.0369], ["H", "2i", 0.4005, 0.3222, 0.9292], ["H", "2i", 0.4354, 0.8932, 0.1564], ["H", "2i", 0.4788, 0.1349, 0.634], ["O", "2i", 0.1374, 0.5526, 0.7746], ["O", "2i", 0.2366, 0.2559, 0.3906], ["O", "2i", 0.2976, 0.6076, 0.9524], ["O", "2i", 0.3365, 0.0725, 0.1912], ["O", "2i", 0.3876, 0.8572, 0.81], ["N", "2i", 0.4176, 0.4022, 0.7145]]}}, "values": {"formation_energy_eV_per_atom": -0.221, "energy_above_hull_meV_per_atom": 233, "cohesive_energy_eV_per_atom": 5.24, "band_gap_eV": 3.28, "gap_is_direct": true, "least_direct_gap_eV": 3.28, "density_g_per_cm3": 1.49, "volume_Å3_per_atom": 9.39, "magnetic_order": "none", "covalent_groups_of_non_metals_per_formula_unit": {"C19H15NO5": 1}, "dimensions_of_bonding": 0, "is_polar": false, "nearest_neighbours_Å": {"C–H": 1.08, "C–O": 1.21, "C–N": 1.35, "C–C": 1.38}, "neighbours": {"C1 and C12": "3 H at 1.09 Å and 1 O at 1.44 to 1.45 Å", "C2, C3, C4, C5, C6, C7, C10, C11 and C16": "1 H at 1.08 to 1.09 Å and 2 C at 1.38 to 1.40 Å (C–C–C 119 to 121°)", "C8 and C19": "2 O at 1.21 to 1.34 Å (124 to 126° apart) and 1 C at 1.48 to 1.52 Å", "C9, C15 and C17": "2 C at 1.38 to 1.52 Å and 1 N at 1.35 to 1.45 Å", "C13": "1 O at 1.24 Å and 2 C at 1.45 and 1.47 Å", "C14 and C18": "3 C at 1.38 to 1.48 Å", "H1, H2, H3, H4, H5, H6, H7, H8, H9, H10, H11, H12, H13, H14 and H15": "1 C at 1.08 to 1.09 Å", "O1 and O4": "2 C at 1.32 to 1.45 Å (116° apart)", "O2, O3 and O5": "1 C at 1.21 to 1.24 Å", "N": "3 C (1 at 1.35, 1 at 1.40 and 1 at 1.45 Å)"}, "lowest_mixture_of_other_formulas": [{"formula": "C", "share_of_atoms": 0.463}, {"formula": "H2O", "space_group": "R-3", "share_of_atoms": 0.3, "formation_energy_eV_per_atom": -1.067, "structure_is_from": "the Materials Project"}, {"formula": "NH3·H2O", "space_group": "Pbca", "share_of_atoms": 0.175, "formation_energy_eV_per_atom": -0.675}, {"formula": "CH4", "space_group": "I-43m", "share_of_atoms": 0.062, "formation_energy_eV_per_atom": -0.258, "structure_is_from": "the Materials Project"}], "energy_above_that_mixture_meV_per_atom": 233}, "measured": ["Measured at 173 K: a = 8.335 Å, b = 9.264 Å, c = 10.969 Å, α = 102.13°, β = 90.35° and γ = 104.30° (Journal of the American Chemical Society, 2008; COD 4107638). The relaxed volume is 6.2% smaller. In the measured cell, the relaxed fractional coordinates put every atom but H within 0.28 Å of its measured place, and every H within 0.51 Å. A measured place of H is often rough, above all where it was found with X-rays, which hardly see H and put it too near the atom that it is bonded to."], "notes_on_the_results": {"notes": ["DFT reaches this structure both by itself and after a learned potential has taken the relaxation's first steps. No distortion of lower symmetry was looked for, except any that an order of spins or orbitals brings, so the crystal may be unstable against one.", "Its volume ends 6% smaller than in the measured structure from which it began. The calculation leaves out thermal and zero-point expansion.", "The strongest bonds, judged by their lengths, form separate C₁₉H₁₅O₅N groups, and the shortest contact between those is H–O at 2.10 Å. Between atoms other than H it is C–O at 2.94 Å.", "No moments survive from a start with parallel spins.", "The band gap is direct, at the zone-boundary point k = (0.5, 0, −0.5). The conduction bands are as low at a point near k = (0.25, 0.25, −0.5), to within 0.01 eV. Here k is in the reciprocal axes of the conventional cell."]}, "run_times": {"relaxation_and_ground_state": ["The learned potential PET-MAD, first guess at the structure, which DFT may not use (80 atoms): 45 s on 4 vCPUs (Intel Xeon).", "r²SCAN+rVV10 single point, 2 runs (80 atoms, 12 k-points, spin-polarised): 29 to 40 s each on 16 vCPUs (Intel Xeon).", "r²SCAN+rVV10 relaxation, 5 runs (80 atoms): from 6 s (8 k-points, 2 steps) to 81 s (12 k-points, 17 steps) on 16 vCPUs, summing to 2.6 min.", "r²SCAN+rVV10 single point with band energies, 3 runs (80 atoms, 12 k-points): from 15 s (bands at 15 k-points) to 66 s (bands at 95 k-points) on 16 vCPUs, summing to 1.9 min.", "Together these used 92 vCPU-minutes."]}}